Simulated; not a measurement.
{"formula": "Ti6RhZn5", "space_group": "Immm", "property": "Bader charges", "method": {"name": "r²SCAN, with Bader's analysis of the density", "program": "our DFT code", "known_error": "In our tests on over 100 crystals, our DFT code's and VASP's mean charges of an element differed by 0.01 e in the median, and by about 0.3 e at most, in perchlorates, where our DFT code's match a calculation with all the electrons."}, "notes": ["Sites are numbered by element in the order of the structure's list, and are given only where an element's atoms differ by 0.05 e or more.", "A Bader charge is not an oxidation state: in a salt it's usually smaller, and in an alloy it also counts how the atoms share the space.", "Our own script averages the atoms' charges, and gives any maximum of the density on a bond between two like atoms of a non-metal or metalloid to those atoms.", "Electrons between the atoms, as in an electride, count as an atom's unless the density has a maximum there."], "caution": "The crystal's structure or ground state is in some doubt; see the notes after the results.", "values": {"mean_charges_e": {"Ti": 1.18, "Rh": -1.96, "Zn": -1.02}, "charges_of_unlike_sites_e": {"Ti1": 1.23, "Ti2": 1.15, "Zn1": -0.96, "Zn2": -0.95, "Zn3": -1.12}, "mean_basin_volumes_Å3": {"Ti": 11.5, "Rh": 23.2, "Zn": 18.1}}, "structure": {"cell": {"a": 4.379, "b": 6.329, "c": 13.184}, "sites": [["Ti", "4g", 0, 0.2466, 0], ["Ti", "8l", 0, 0.2514, 0.3335], ["Rh", "2b", 0, 0.5, 0.5], ["Zn", "2c", 0.5, 0.5, 0], ["Zn", "4i", 0, 0, 0.1676], ["Zn", "4j", 0.5, 0, 0.3334]], "relaxed_in": "r²SCAN", "starting_structure": "a calculated one from the Alexandria database"}, "ground_state": {"method": "r²SCAN", "program": "our DFT code", "energy_above_hull_meV_per_atom": 63, "magnetic_order": "antiferromagnetic"}, "notes_on_the_results": {"notes": ["The remaining notes are on the crystal's structure and ground state.", "Only some starts reach its moments, and DFT often gives such a metal moments that the real one lacks, so this one's may not be real."]}, "run_times": {"this_property": ["Our DFT code, r²SCAN single point with Bader charges (24 atoms, 240 k-points, spin-polarised): 90 s on 16 vCPUs (AMD EPYC)."]}}